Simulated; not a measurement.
{"step": "Rh(MeCp)(chd)* → Rh(cyclo[C(CH2)CHCHCHCH])(chd)* + H*", "covered_by": "CO*, 12 in the cell, or 7.6 a nm²", "abbreviations": {"MeCp": "methylcyclopentadienyl, C6H7", "chd": "1,3-cyclohexadiene, C6H8"}, "face": "Rh(111)", "about": "Part of a network of reactions for the thermal atomic layer deposition of Rh on itself. The slab was cut from the crystal at rev-vdW-DF2's lattice (a = 3.811 Å), and is 6.6 Å thick, with its lowest 50% of atoms held. In rev-vdW-DF2's tests of this slab with Cl, CO and an adatom, a finer k-mesh than the energies' moved an energy of adsorption by up to 0.01 eV (0.6%), a wider cell (where the site was the same) by 0.04 eV (2.1%), and more held layers by 0.06 eV (3.0%), where the percentages are of those energies' mean size. The clean slab has no moment in rev-vdW-DF2, but r²SCAN+rVV10 has a magnetic state that is 3 meV an atom lower, which isn't used.", "method": "Plane-wave PAW DFT in our DFT code. rev-vdW-DF2 made the structures and vibrations, from starts that learned potentials proposed, and r²SCAN+rVV10, optB88-vdW and RPBE are single points on those structures. optB88-vdW is close kin to rev-vdW-DF2, so their agreement shows little. RPBE has no dispersion, so it binds large fragments too weakly, to the slab and to each other. A star marks what is adsorbed. Energies are electronic, with no zero-point energy unless they say so. PET-MAD ran with D3 dispersion. The slab is Rh100, with its lowest 50 atoms held, in a cell of 1.57 nm² by 27.5 Å, with a dipole correction. Its k-mesh is 2×2 shifted for structures and 3×3 for energies, which are extrapolated from a Gaussian smearing of 0.2 eV. Each energy had a search for lower electronic states. rev-vdW-DF2's also tested for a magnet, and the other methods have spin only where it found one. In a bond or a structure the slab's atoms are marked (s) and the layer's (l), and z is from the slab's highest atom under the layer alone. Atoms count as bonded within 1.22 times the sum of their covalent radii plus 0.1 Å, and hollows of different stacking aren't told apart. Wavenumbers are with the slab held still, so by the reduced mass the stretch of a bond to one of its atoms is too low, by up to about half where that atom is much the lighter. The layer is held still too, so the stretch of a heavy atom's bond to one of its light atoms can be several times too low. The layer's copies are spectators, and whatever the equation names is added to them. Every structure has that same count, which stay whole on the slab but are arranged anew, and its energy is taken against the layer alone, as its own search arranged it, which needn't be the lowest way. What is added can squeeze the spectators into the rest of a small cell, which can cost more than on a wide face at this coverage. Only a metal atom that is added, bare or in a complex, may bond to spectators, and not if one of its ligands is their like. Any other bond to one counts as another species, and so as another step. Whether such a layer would form, or last at a process's temperature, isn't tested here. Each reactant and product is at its lowest found, in a cell of its own with the whole layer. But Rh(MeCp)(chd)* was sought by landing the free molecule, so a lower form may lie behind a barrier. A path may pass through such a form, and the values still count from the given one.", "the_layer_alone_in_rev-vdW-DF2": {"copies_by_their_bonds": {"C to 3 Rh": 9, "C to 1 Rh": 3}}, "search": "The learned potential PET-MAD began 18 scans and 40 guesses with the bonds half made, tried tops in 64 further arrangements of the spectators, and refined the lowest. DFT tried 3 of its lowest paths, and a lower one may exist. Moves between sites, of the spectators too, are taken to be faster than the step.", "known_errors": ["Against 15 barriers of small molecules on Ru, Rh, Ir and NiAl, derived from measurements (three are those of functionals that match molecular beams, one of them RPBE), the mean absolute error was 0.41 eV (46% of the mean size) in rev-vdW-DF2, 0.50 (55%) in r²SCAN+rVV10, 0.35 (39%) in optB88-vdW and 0.16 (18%) in RPBE. On average rev-vdW-DF2 put the 7 from the gas 0.56 eV (77%) too low, the 5 splittings on the surface 0.29 eV (31%) too low and the 3 recombinations 0.28 eV (22%) too high. In rev-vdW-DF2, 29 differences between them of over 0.2 eV (0.87 on average) were 58% off, and 86% had the right sign. So rev-vdW-DF2 missed our pass mark (0.2 eV and 25%, with differences under 50% off and 85% right in sign). RPBE met it. Trends between faces are barely tested. No measured case had a halogen, a precursor or a large ligand, or was on Mo or a silicide.", "In all 26 whole reactions that were checked against tabulated enthalpies (of metal halides, carbonyls and RuO₄), all four methods put the way from the gaseous precursor to the film too far uphill, by a mean 1.6 to 1.9 eV a molecule (47% to 57% of the mean size). Their spread doesn't show this error, and how it's shared among the steps is unknown.", "That check is of clean faces. Among spectators only two values were checked, water's binding among O on Ru and CO's barrier to burning among O on Rh (with 0.44 of a layer, against the measured 0.5), and the mean absolute error was 0.18 eV (20% of the mean size) in rev-vdW-DF2, 0.33 (37%) in r²SCAN+rVV10, 0.18 (21%) in optB88-vdW and 0.27 (30%) in RPBE. These are too few for a pass.", "A lower arrangement may exist. A fragment that is no step's reactant has seldom had such a start.", "Of 161 random states and tops on covered faces, a search twice as long from another seed found one lower by over 0.1 eV for 29 (18%), by 1.12 eV at most, and only a higher one for 25. It found one for 1 of the 2 that had none.", "In 14 random cases with no spin in the narrower cells, VASP's r²SCAN+rVV10 gave the saddles' heights over their two ends within 0.008 eV of this program's on average (1.0% of their mean size), and 0.04 eV at worst."], "outcome": "The top is a saddle that was converged on DFT's forces, with a negative curvature along its mode. DFT relaxations from its two sides gave the structures before and after it. Those could stop at 0.05 eV/Å, so either may be a shelf and no true minimum.", "top_above_the_reactants_eV": {"covered": {"rev-vdW-DF2": 0.34, "r²SCAN+rVV10": 0.29, "optB88-vdW": 0.43, "RPBE": 0.49, "range": "0.20 eV, 52% of their mean size (0.14 eV without RPBE)"}, "clean": {"rev-vdW-DF2": 0.35, "r²SCAN+rVV10": 0.31, "optB88-vdW": 0.45, "RPBE": 0.53}}, "top_above_the_free_molecule_eV": {"covered": {"rev-vdW-DF2": -1.75, "r²SCAN+rVV10": -2.33, "optB88-vdW": -1.71, "RPBE": 1.33, "range": "3.66 eV, 206% of their mean size (0.62 eV without RPBE)", "signs": "differ, but only by RPBE's"}, "clean": {"rev-vdW-DF2": -1.0, "r²SCAN+rVV10": -1.42, "optB88-vdW": -0.92, "RPBE": 1.04}}, "rise_of_the_top_from_the_clean_face_eV": {"rev-vdW-DF2": -0.75, "r²SCAN+rVV10": -0.9, "optB88-vdW": -0.79, "RPBE": 0.29, "range": "1.19 eV, 174% of their mean size (0.15 eV without RPBE)", "signs": "differ, but only by RPBE's"}, "rates": {"about": "By transition-state theory, at kT/h over the highest in free energy of the top and the two sides, with no tunnelling, diffusion or count of equivalent paths. Where two fragments meet, a constant is per site, and is to be multiplied by both coverages. The adsorbate's atoms vibrate harmonically on a rigid slab, with imaginary modes and those under 50 cm⁻¹ raised to that, which understates the entropy of what is loosely bound. They leave out the layer's own vibrations and the entropy of its arrangements. The products apart have no energy here, so no rise to them is counted.", "°C": [200, 300, 400], "forward": {"rev-vdW-DF2_zero_point_change_to_the_top_eV": -0.13, "rev-vdW-DF2_prefactor_over_the_top_at_300_°C_per_s": "3.4e+12", "log10_rate_constant_per_s": {"rev-vdW-DF2": [10.2, 10.6, 11.0], "r²SCAN+rVV10": [10.7, 11.1, 11.3], "optB88-vdW": [9.2, 9.8, 10.3], "RPBE": [8.7, 9.4, 9.9], "range": [2.0, 1.7, 1.4], "range_without_RPBE": [1.5, 1.3, 1.0]}}, "from_the_gas": {"about": "Of an ideal gas that is trapped at every collision, and then either leaves or takes this step, on 15 sites a nm². It assumes a free way to where the path begins, which may be a ready hole in the layer, so the real chance may be orders of magnitude lower.", "collisions_per_site_and_s_at_10_Pa": [5000.0, 4500.0, 4200.0], "log10_chance_per_collision_if_the_way_in_is_free": {"rev-vdW-DF2": [0.0, 0.0, 0.0], "r²SCAN+rVV10": [0.0, 0.0, 0.0], "optB88-vdW": [0.0, 0.0, 0.0], "RPBE": [-18.9, -16.5, -14.8], "range": [18.9, 16.5, 14.8], "range_without_RPBE": [0.0, 0.0, 0.0]}}}, "in_rev-vdW-DF2": {"apart": {"Rh(MeCp)(chd)*": "C to 1 Rh (×4)"}, "along_the_path": {"before": {"eV_against_the_top_on_the_structures_mesh": -0.4, "parting_C2–H4_Å": 1.12, "bonded": "C to 1 Rh (×4)"}, "top": {"eV_against_the_top_on_the_structures_mesh": 0.0, "parting_C2–H4_Å": 1.47, "bonded": "C to 1 Rh (×5); H to 1 Rh"}, "after": {"eV_against_the_top_on_the_structures_mesh": -0.59, "parting_C2–H4_Å": 2.43, "bonded": "C to 1 Rh (×5); H to 3 Rh"}}, "at_the_top": {"bonds_to_the_slab_Å": {"C2–Rh(s)": [2.28], "H4–Rh(s)": [1.66], "C7–Rh(s)": [2.22], "C9–Rh(s)": [2.34], "C11–Rh(s)": [2.34], "C13–Rh(s)": [2.22]}, "own_bonds_Å": {"Rh1–C6": 2.27, "C2–C6": 1.47, "Rh1–C7": 2.41, "C6–C7": 1.47, "Rh1–C9": 2.36, "C7–C9": 1.47, "Rh1–C11": 2.25, "C9–C11": 1.46, "Rh1–C13": 2.29, "C6–C13": 1.46, "C11–C13": 1.48, "Rh1–C15": 2.12, "Rh1–C17": 2.11, "C15–C17": 1.43, "Rh1–C19": 2.14, "C17–C19": 1.43, "C19–C21": 1.51, "C21–C24": 1.54, "Rh1–C27": 2.15, "C15–C27": 1.43, "C24–C27": 1.51}, "bader_charge_e": 0.6, "bader_charges_e": {"Rh1": 0.47, "C2": -0.1, "C6": -0.1, "C7": -0.15, "C9": -0.14, "C11": -0.16, "C13": -0.17, "C15": -0.07, "C17": -0.07, "C19": -0.06, "C21": 0.05, "C24": 0.05, "C27": -0.07}, "work_function_eV": {"the_layer_alone": 6.87, "with_it": 4.96}, "wavenumbers_cm-1": "897i 31 35 48 69 93 100 131 140 152 179 225 283 298 321 354 364 369 376 429 459 504 513 547 567 584 634 757 771 781 809 817 822 825 834 847 868 890 896 909 941 949 957 989 994 999 1010 1021 1055 1108 1115 1131 1158 1168 1201 1219 1254 1256 1289 1301 1308 1329 1368 1394 1407 1408 1411 1444 1449 1748 2912 2922 2945 2969 2993 3045 3049 3069 3083 3085 3098 3114 3116 3134", "to_the_nearest_spectators_Å": ["H8–O(l) 2.24", "H14–O(l) 2.31", "H14–O(l) 2.37"], "structure_Å": "Rh1 0.00 0.00 4.04; C2 -0.01 -2.69 2.21; H3 0.81 -3.01 2.87; H4 0.87 -3.36 1.25; H5 -0.94 -3.21 2.49; C6 -0.11 -1.23 2.14; C7 -1.32 -0.40 2.06; H8 -2.29 -0.73 2.43; C9 -0.89 1.01 2.11; H10 -1.54 1.83 2.42; C11 0.57 1.04 2.13; H12 1.18 1.90 2.40; C13 1.06 -0.35 2.04; H14 2.05 -0.65 2.37; C15 -0.56 -0.44 6.04; H16 -1.60 -0.66 6.27; C17 -0.09 0.91 5.95; H18 -0.75 1.76 6.12; C19 1.24 1.05 5.43; H20 1.55 2.05 5.12; C21 2.35 0.10 5.81; H22 3.16 0.18 5.07; H23 2.78 0.42 6.77; C24 1.84 -1.36 5.88; H25 2.38 -1.99 5.16; H26 2.03 -1.80 6.88; C27 0.36 -1.44 5.60; H28 -0.05 -2.44 5.43; Rh(s) -0.11 -2.99 -0.04; Rh(s) -1.49 -0.68 -0.13; Rh(s) -0.13 1.61 -0.02; Rh(s) 1.22 -0.67 -0.14; O(l) -4.12 -2.03 2.50; O(l) 3.77 0.89 2.54; O(l) 3.75 -2.29 2.52"}}, "notes": ["In RPBE the reactant lies above the free molecule at this structure, so barriers and rates from that state mean little there."], "doubts": ["The barrier to getting through the layer from the gas has no estimate here, and may be what limits this step."], "run_times": ["a search for a fragment's layers with the learned potential PET-MAD (162 atoms): 3,281 s on 16 vCPUs (AMD EPYC).", "anneals by molecular dynamics, and relaxations with a learned potential, and not DFT (124 atoms): 139 s on one shared H100.", "relaxations with a learned potential, and not DFT (124 atoms): 2 s on one shared H100.", "rev-vdW-DF2 relaxation of a slab in our DFT code, 4 runs (124 atoms): 182 to 451 s each on 16 vCPUs (AMD EPYC, Intel Xeon).", "rev-vdW-DF2 single point on a slab in our DFT code, with a search for lower electronic states, 4 runs (124 to 152 atoms): 228 to 2,929 s each on 16 vCPUs (AMD EPYC, Intel Xeon).", "a search for a fragment's poses with the learned potential PET-MAD (128 atoms): 1,132 s on 16 vCPUs (AMD EPYC).", "a search for a step's saddles with the learned potential PET-MAD, 2 runs (128 to 152 atoms): 939 to 1,022 s each on 16 vCPUs (AMD EPYC).", "a search for a fragment's poses among spectators with the learned potential PET-MAD (152 atoms): 458 s on 16 vCPUs (Intel Xeon).", "rev-vdW-DF2 search for a saddle and its ends in our DFT code, with the learned potential PET-MAD choosing the steps (152 atoms): 2,626 s on 16 vCPUs (AMD EPYC).", "r²SCAN+rVV10 single point on a slab in our DFT code, with a search for lower electronic states, 2 runs (124 to 152 atoms): 572 to 824 s each on 16 vCPUs (Intel Xeon).", "optB88-vdW single point on a slab in our DFT code, with a search for lower electronic states, 2 runs (124 to 152 atoms): 193 to 408 s each on 16 vCPUs (AMD EPYC, Intel Xeon).", "RPBE single point on a slab in our DFT code, with a search for lower electronic states, 2 runs (124 to 152 atoms): 138 to 416 s each on 16 vCPUs (Intel Xeon).", "rev-vdW-DF2 force constants of an adsorbate by finite differences in our DFT code, 5 runs (152 atoms): 1,241 to 2,327 s each on 16 vCPUs (AMD EPYC, Intel Xeon)."]}